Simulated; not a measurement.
{"material": "amorphous SiO₂/largely crystalline HfO₂ with an oxide layer of 75% Ho and 25% Ce", "family": "dipole layers between amorphous silica and largely crystalline hafnia", "design": {"dopant": "Ho", "codopant": "Ce", "share": 25}, "added_cations_1e14_per_cm2": {"Ce": 1.81, "Ho": 5.44}, "method": "Learned potentials made this structure. NEP89 quenched the two films, and PET-MAD relaxed them, and then, with every mass set to 25 u, melted the middle of the stack at 5000 K, held it at 3200 K for 4.5 ps, cooled it to 1400 K in 9 ps and then to 100 K, and relaxed it. r²SCAN in our DFT code at 500 eV (PAW, Γ point, dipole correction) then relaxed it for up to 12 steps, towards 0.12 eV/Å. Atoms tagged 0 stayed where the potentials put them, and those tagged 2 moved as one body. The undoped stacks' and crystalline oxides' values were calculated beforehand in our DFT code, with the same PAW files. A threshold shift is the vacuum step of a blank, which is the same stack with a layer of HfO₂, less this stack's. The learned potential is poor for open 4f shells, so it melted Y in place of Ho, and only the DFT relaxation tells the two apart. There Ho is trivalent, with its 4f electrons held in the core, so their levels are left out of the gap.", "check_against_measurements": "This method missed its check: for six elements, differences between mean shifts were 0.32 V off, where 0.25 was allowed and predicting no change gives 0.44. That supports a large change's direction, and not its size. The other quantities are unchecked. No measured shift was compared for Ce. No measured shift was compared for Ho.", "limits": "There is no silicon channel, gate metal or fixed charge, and the layer was put at the interface by hand. The potentials have no explicit long-range electrostatics. PET-MAD's energies favour large dipoles more than r²SCAN's do, so it probably exaggerates differences between layers. The slab's free faces can set its gap. The melt's height is fixed by an assumed volume for each oxide, which the added thickness mostly repeats.", "note": "This is one small glass. Its step scatters from glass to glass by 0.6 to 1.2 V, depending on the layer, so only the mean of many is a prediction. A state's shares are as our DFT code divides it among the atoms, and another division would give other shares.", "caution": "Some of these results are doubtful; see the notes after them.", "zero_of_the_shifts": "The blank only adds HfO₂ to HfO₂, which should shift nothing, yet its vacuum step lies 0.26 ± 0.05 V from that of the stack with no layer, for an unknown cause. So the zero of these shifts is unsure by about that much, and those from the blank were mostly more negative than the measured ones.", "threshold_shift_of_all_cells_V": {"mean": -0.411, "standard_error": 0.067, "cells": 126, "mean_from_the_stack_with_no_layer": -0.133}, "r2SCAN": {"vacuum_step_hafnia_less_silica_eV": -0.056, "slab_gap_eV": 0.967, "highest_filled_state_shares": {"Si": 0.0, "O": 0.94, "Hf": 0.02, "Ho": 0.02, "Ce": 0.01}, "lowest_empty_state_shares": {"Si": 0.0, "O": 0.03, "Hf": 0.0, "Ho": 0.0, "Ce": 0.97}, "threshold_shift_V": -1.185, "largest_force_left_eV_per_angstrom": 0.967, "dopants": {"Ce": {"effective_coordination_number": 3.14, "oxygen_bond_angstrom": 2.077, "share_of_its_oxygens_on_Si": 0.5, "share_of_its_oxygens_on_Hf": 0.38}, "Ho": {"effective_coordination_number": 4.86, "oxygen_bond_angstrom": 2.225, "share_of_its_oxygens_on_Si": 0.42, "share_of_its_oxygens_on_Hf": 0.58}}, "Si_O_Si_bridges": 41, "oxygens_on_one_Si": 14, "O_O_bonds": 0}, "structure_from_the_learned_potentials": {"cell_angstrom": [10.5, 10.5, 29.0], "elements": "Si Si O O O O Si Si O Si Si Si O O Si O O O O O Si Si Si O Si Si O O Si Si O Si O O O O O Si Si O O O O O O O O O O O Si O Si O O O Si O O O Si O O O O O O O O Si Si O O O O O Hf Hf Hf O O O Hf O O O O O Hf O Hf O Hf O O O O Hf O O Hf O Hf Hf Hf O O Hf Hf O Hf O O O O O Hf O O O O O Hf Hf Hf O Hf O Hf O O O O O O Hf O O O O O Hf O Hf O O Ho O Ce Ho O Ho O O O O Ho O Ce Ho O O O Ho O", "tags": "111011101000100000101010100111110001000011100110010010100101111001100101112111111212122221212121122212221112112222121112212121122211112222221121111111111111111111111", "positions_angstrom": [[2.662, 9.872, 12.827], [8.028, 1.093, 9.165], [1.858, 5.66, 9.458], [2.651, 1.291, 7.174], [3.723, 0.293, 13.616], [8.204, 7.328, 12.776], [4.824, 8.076, 12.112], [8.625, 1.405, 6.064], [6.009, 8.943, 12.826], [2.862, 2.906, 7.104], [1.826, 6.92, 8.457], [10.411, 3.842, 6.014], [4.362, 7.191, 14.999], [6.499, 3.457, 7.337], [7.624, 4.631, 7.381], [4.256, 3.054, 6.182], [7.015, 5.874, 6.558], [8.949, 10.359, 5.642], [5.351, 6.582, 12.237], [7.37, 8.236, 5.516], [8.271, 0.893, 12.095], [3.783, 0.12, 7.211], [2.926, 4.523, 9.886], [3.461, 9.398, 6.18], [7.556, 8.701, 13.32], [7.291, 8.768, 8.722], [8.755, 1.414, 7.707], [0.412, 4.009, 12.811], [9.424, 3.522, 12.558], [7.658, 3.852, 10.162], [8.435, 9.988, 12.919], [5.232, 5.101, 11.631], [2.096, 7.242, 5.311], [6.136, 8.044, 7.832], [7.091, 1.838, 5.578], [4.728, 4.114, 12.744], [9.135, 4.276, 6.927], [0.604, 6.722, 5.798], [6.324, 7.329, 6.368], [3.176, 3.6, 8.562], [2.59, 2.882, 13.786], [9.319, 1.925, 12.819], [7.202, 2.438, 9.584], [7.843, 4.937, 8.945], [9.776, 2.42, 5.432], [7.64, 7.984, 10.064], [1.856, 8.276, 9.389], [1.421, 3.504, 6.597], [3.222, 7.095, 7.634], [9.104, 3.821, 10.921], [3.409, 7.758, 6.155], [8.639, 8.682, 7.763], [10.086, 3.887, 16.706], [4.869, 7.239, 5.647], [4.425, 8.424, 10.573], [10.0, 7.893, 5.533], [8.78, 8.806, 6.114], [2.575, 10.14, 11.183], [7.026, 10.352, 8.97], [6.718, 4.658, 11.159], [2.023, 4.066, 12.845], [10.169, 5.246, 15.872], [2.398, 3.82, 11.242], [5.224, 0.85, 6.987], [3.758, 9.966, 8.672], [8.43, 4.473, 13.346], [4.36, 5.167, 10.257], [0.204, 5.249, 5.177], [0.657, 6.54, 7.415], [3.116, 9.201, 9.947], [5.748, 2.313, 6.465], [8.851, 0.748, 10.532], [0.215, 6.907, 11.603], [6.145, 2.38, 20.2], [7.777, 2.379, 23.817], [0.67, 7.474, 18.162], [7.336, 5.802, 18.259], [4.704, 4.126, 19.665], [4.788, 7.53, 19.692], [6.783, 1.437, 12.212], [0.809, 9.387, 20.078], [2.527, 5.884, 23.811], [2.164, 6.008, 18.47], [10.218, 2.382, 23.76], [3.094, 7.924, 18.663], [7.779, 5.878, 23.812], [2.52, 9.383, 23.815], [10.172, 7.635, 21.803], [8.923, 7.631, 23.39], [2.39, 5.463, 13.639], [6.336, 9.379, 22.29], [0.86, 2.451, 20.152], [8.924, 0.628, 23.392], [0.865, 5.746, 20.113], [7.45, 4.126, 22.0], [8.836, 9.434, 19.5], [0.707, 3.986, 17.989], [3.67, 0.63, 23.39], [4.923, 0.629, 21.805], [7.452, 0.627, 22.004], [2.19, 2.269, 18.512], [4.923, 7.628, 21.803], [3.671, 7.632, 23.387], [3.673, 4.131, 23.392], [9.881, 0.66, 19.65], [5.66, 9.364, 20.08], [6.118, 4.097, 18.199], [1.087, 5.884, 22.284], [5.912, 7.603, 16.03], [6.143, 5.896, 20.128], [6.337, 5.878, 22.289], [7.451, 7.63, 22.002], [4.923, 4.13, 21.807], [10.174, 0.63, 21.804], [2.543, 1.975, 16.497], [10.22, 5.883, 23.757], [9.796, 7.648, 19.611], [5.762, 1.239, 17.988], [0.781, 0.774, 18.189], [2.201, 7.634, 21.996], [2.202, 0.634, 21.998], [8.575, 0.984, 17.957], [6.336, 2.376, 22.29], [7.334, 2.433, 18.493], [1.084, 9.384, 22.285], [8.785, 2.473, 19.975], [4.846, 0.714, 19.684], [10.215, 9.384, 23.759], [1.087, 2.382, 22.287], [2.526, 2.383, 23.816], [8.801, 5.767, 19.77], [5.658, 7.05, 17.949], [1.312, 9.726, 13.669], [4.996, 2.357, 15.292], [4.962, 9.379, 23.757], [8.924, 4.128, 23.387], [4.968, 2.379, 23.764], [4.969, 5.883, 23.763], [7.772, 9.38, 23.823], [2.202, 4.132, 22.0], [2.575, 9.489, 16.202], [9.994, 4.118, 19.735], [10.173, 4.128, 21.802], [1.628, 9.337, 18.002], [7.076, 5.912, 16.138], [3.282, 4.091, 18.095], [8.628, 6.083, 14.679], [7.642, 8.328, 14.93], [9.091, 6.575, 10.881], [4.933, 2.042, 13.185], [8.432, 7.477, 17.955], [0.885, 0.683, 15.423], [5.997, 9.5, 16.535], [3.377, 8.339, 12.864], [3.617, 2.39, 19.955], [3.266, 0.273, 18.52], [8.312, 9.508, 17.148], [8.716, 3.994, 17.755], [2.294, 7.322, 14.835], [3.425, 3.835, 15.644], [2.452, 5.972, 16.435], [3.6, 5.82, 19.926], [10.225, 2.52, 15.918], [4.365, 0.478, 16.296], [10.41, 9.556, 16.527]]}, "structure_after_r2SCAN": {"cell_angstrom": [10.5, 10.5, 29.0], "elements": "Si Si O O O O Si Si O Si Si Si O O Si O O O O O Si Si Si O Si Si O O Si Si O Si O O O O O Si Si O O O O O O O O O O O Si O Si O O O Si O O O Si O O O O O O O O Si Si O O O O O Hf Hf Hf O O O Hf O O O O O Hf O Hf O Hf O O O O Hf O O Hf O Hf Hf Hf O O Hf Hf O Hf O O O O O Hf O O O O O Hf Hf Hf O Hf O Hf O O O O O O Hf O O O O O Hf O Hf O O Ho O Ce Ho O Ho O O O O Ho O Ce Ho O O O Ho O", "tags": "111011101000100000101010100111110001000011100110010010100101111001100101112111111212122221212121122212221112112222121112212121122211112222221121111111111111111111111", "positions_angstrom": [[2.871, 10.061, 12.723], [8.053, 1.072, 9.152], [1.754, 5.668, 9.464], [2.651, 1.291, 7.174], [4.047, 0.439, 13.4], [8.211, 6.945, 12.416], [4.821, 7.99, 12.011], [8.625, 1.405, 6.064], [6.145, 8.782, 12.52], [2.862, 2.906, 7.104], [1.826, 6.92, 8.457], [10.411, 3.842, 6.014], [4.283, 6.994, 14.757], [6.499, 3.457, 7.337], [7.624, 4.631, 7.381], [4.256, 3.054, 6.182], [7.015, 5.874, 6.558], [8.949, 10.359, 5.642], [5.221, 6.463, 12.263], [7.37, 8.236, 5.516], [8.56, 0.604, 11.944], [3.783, 0.12, 7.211], [2.742, 4.439, 9.911], [3.461, 9.398, 6.18], [7.658, 8.38, 12.986], [7.291, 8.768, 8.722], [8.755, 1.414, 7.707], [0.035, 4.183, 12.867], [9.245, 3.253, 12.561], [7.58, 3.85, 10.163], [8.681, 9.584, 12.567], [5.077, 4.98, 11.7], [2.096, 7.242, 5.311], [6.136, 8.044, 7.832], [7.091, 1.838, 5.578], [4.655, 3.96, 12.836], [9.135, 4.276, 6.927], [0.604, 6.722, 5.798], [6.324, 7.329, 6.368], [3.176, 3.6, 8.562], [2.181, 2.857, 13.716], [9.625, 1.647, 12.66], [7.225, 2.397, 9.58], [7.843, 4.937, 8.945], [9.776, 2.42, 5.432], [7.763, 8.008, 10.037], [1.796, 8.289, 9.367], [1.421, 3.504, 6.597], [3.222, 7.095, 7.634], [8.97, 3.735, 10.977], [3.409, 7.758, 6.155], [8.639, 8.682, 7.763], [9.949, 3.803, 16.398], [4.869, 7.239, 5.647], [4.348, 8.228, 10.466], [10.0, 7.893, 5.533], [8.78, 8.806, 6.114], [2.721, 10.21, 11.083], [7.026, 10.352, 8.97], [6.483, 4.463, 11.097], [1.678, 4.022, 12.762], [10.01, 5.175, 15.595], [2.0, 3.699, 11.145], [5.224, 0.85, 6.987], [3.758, 9.966, 8.672], [8.009, 3.742, 13.453], [4.119, 5.065, 10.408], [0.204, 5.249, 5.177], [0.657, 6.54, 7.415], [3.127, 9.166, 9.913], [5.748, 2.313, 6.465], [9.037, 0.613, 10.356], [0.388, 7.291, 11.941], [6.034, 2.179, 19.828], [7.637, 2.194, 23.451], [0.571, 7.306, 17.776], [7.213, 5.634, 17.926], [4.593, 3.943, 19.31], [4.661, 7.356, 19.335], [7.101, 1.166, 12.147], [0.708, 9.224, 19.69], [2.387, 5.699, 23.444], [2.054, 5.838, 18.114], [10.079, 2.197, 23.393], [2.979, 7.745, 18.314], [7.639, 5.693, 23.446], [2.38, 9.198, 23.448], [10.032, 7.45, 21.437], [8.784, 7.446, 23.023], [2.273, 5.415, 13.325], [6.197, 9.194, 21.923], [0.741, 2.272, 19.781], [8.784, 0.443, 23.025], [0.734, 5.584, 19.743], [7.31, 3.94, 21.634], [8.756, 9.252, 19.086], [0.587, 3.841, 17.645], [3.531, 0.445, 23.024], [4.783, 0.444, 21.439], [7.312, 0.442, 21.637], [2.105, 2.096, 18.184], [4.783, 7.443, 21.436], [3.531, 7.447, 23.02], [3.533, 3.946, 23.025], [9.785, 0.5, 19.257], [5.542, 9.177, 19.733], [6.014, 3.909, 17.857], [0.947, 5.699, 21.917], [5.874, 7.442, 15.686], [6.01, 5.715, 19.76], [6.197, 5.693, 21.922], [7.311, 7.445, 21.635], [4.783, 3.944, 21.44], [10.034, 0.445, 21.438], [2.502, 1.807, 16.151], [10.08, 5.698, 23.39], [9.693, 7.459, 19.227], [5.677, 0.985, 17.65], [0.686, 0.634, 17.782], [2.061, 7.449, 21.629], [2.062, 0.448, 21.632], [8.49, 0.798, 17.569], [6.196, 2.191, 21.924], [7.219, 2.231, 18.118], [0.944, 9.198, 21.918], [8.664, 2.28, 19.598], [4.733, 0.515, 19.33], [10.075, 9.198, 23.393], [0.948, 2.197, 21.92], [2.386, 2.198, 23.449], [8.678, 5.602, 19.428], [5.598, 6.969, 17.602], [1.462, 10.106, 13.444], [5.051, 2.306, 15.204], [4.822, 9.194, 23.391], [8.784, 3.942, 23.021], [4.828, 2.194, 23.397], [4.83, 5.698, 23.396], [7.632, 9.194, 23.456], [2.062, 3.947, 21.634], [2.594, 9.211, 15.869], [9.85, 3.944, 19.388], [10.034, 3.943, 21.435], [1.536, 9.177, 17.632], [6.926, 5.691, 15.812], [3.176, 3.901, 17.745], [8.42, 5.667, 14.343], [7.697, 7.994, 14.578], [9.604, 6.962, 10.672], [5.484, 2.082, 13.183], [8.338, 7.287, 17.57], [0.778, 0.757, 15.167], [6.016, 9.373, 16.018], [3.479, 8.479, 12.819], [3.512, 2.205, 19.614], [3.155, 0.098, 18.166], [8.301, 9.31, 16.752], [8.594, 3.851, 17.433], [2.209, 7.258, 14.608], [3.372, 3.693, 15.338], [2.362, 5.78, 16.113], [3.477, 5.635, 19.562], [10.018, 2.454, 15.585], [4.326, 0.324, 15.958], [10.386, 9.411, 16.143]]}, "notes_on_the_results": {"known_limit": "Where our DFT code holds a lanthanide's 4f shell in the core, it uses pslibrary's PAW files with an added f projector. That projector was set by agreement with VASP, so a repeat in VASP isn't wholly independent. "}, "run_times": ["melt and quench of 2 cells with the learned potential PET-MAD, 64 runs (165 atoms): 2,097 to 5,542 s each on 4 vCPUs (AMD EPYC, Intel Xeon).", "r²SCAN relaxation in our DFT code, 128 runs (165 atoms): 341 to 6,477 s each on 16 vCPUs (AMD EPYC, Intel Xeon).", "HSE06 single point in our DFT code, 4 runs (165 atoms): 601 to 777 s each on 16 vCPUs (AMD EPYC)."]}